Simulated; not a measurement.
{"formula": "LiSr3RuO6", "space_group": "R-3c", "property": "Bader charges", "method": {"name": "r²SCAN, with Bader's analysis of the density", "program": "our DFT code", "known_error": "In our tests on over 100 crystals, our DFT code's and VASP's mean charges of an element differed by 0.01 e in the median, and by about 0.3 e at most, in perchlorates, where our DFT code's match a calculation with all the electrons."}, "notes": ["A Bader charge is not an oxidation state: in a salt it's usually smaller, and in an alloy it also counts how the atoms share the space.", "Our own script averages the atoms' charges, and gives any maximum of the density on a bond between two like atoms of a non-metal or metalloid to those atoms.", "The remaining notes are on the crystal's structure and ground state.", "r²SCAN can choose the wrong magnetic order, or give one to a crystal that really has none."], "caution": "The crystal's structure or ground state is in some doubt; see the notes after the results.", "values": {"mean_charges_e": {"Li": 0.91, "Sr": 1.59, "Ru": 2.04, "O": -1.29}, "mean_basin_volumes_Å3": {"Li": 3.5, "Sr": 16.2, "Ru": 9.6, "O": 14.5}}, "structure": {"cell": {"a": 9.643, "c": 11.088}, "sites": [["Li", "6a", 0, 0, 0.25], ["Sr", "18e", 0.3587, 0, 0.25], ["Ru", "6b", 0, 0, 0], ["O", "36f", 0.0216, 0.1739, 0.395]], "relaxed_in": "r²SCAN", "starting_structure": "a calculated one from the Materials Project"}, "ground_state": {"method": "r²SCAN", "program": "our DFT code", "energy_above_hull_meV_per_atom": 0, "magnetic_order": "antiferromagnetic"}, "notes_on_the_results": {"notes": ["The remaining notes are on the crystal's structure and ground state.", "Without a U, the gap in r²SCAN of a compound with moments on an open d shell can be several times too narrow.", "The ground state leaves out spin–orbit coupling, which is strong on Ru, and can change or remove the moments, and with them the order and any gap."]}, "run_times": {"this_property": ["Our DFT code, r²SCAN single point with Bader charges (22 atoms, 128 k-points, spin-polarised): 22 s on 16 vCPUs (AMD EPYC)."]}}